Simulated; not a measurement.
{"formula": "Mg3Co2Ga3", "space_group": "Pnma", "property": "magnetic ground state among collinear orders", "method": {"name": "r²SCAN", "program": "dft", "known_error": "On metals of V to Ni other than oxides and halides in our tests, it told rightly whether a magnet has a net moment or is an antiferromagnet in 82 of 96, made strong magnets' net moments 14% too large on average, and gave moments to 13 of 22 that have no magnetic order. Its competing phases and elements may have used any of our builds. Put on one zero, their energies agreed within 0.13 meV per atom in nine of ten, but about one magnetic run in fifty ended in another state."}, "notes": ["The moments are spins alone, and a site's is that within a sphere whose radius is about 0.4 of its atom's shortest bond.", "r²SCAN puts the magnetic metals Cr, Fe and Co too low in energy beside many of their compounds, so one that has been made can seem unstable, most of all where that element is among its competing phases.", "Plain r²SCAN's moments in the antiferromagnetic metals that we tested were about right where the measured ones are large, but 1 to 2 μB too high where those are about 2 μB or less. Plain r²SCAN also gives moments, small or large, to many metals that have no magnetic order."], "caution": "Some of these results are doubtful; see the notes after them.", "values": {"magnetic_order": "antiferromagnetic", "kind_of_order_is_decided_in_this_method": false, "net_moment_μB_per_formula_unit": 0.0, "site_moments_μB": {"Co": [0.77, -0.77]}, "list_of_orders": [{"order": "the ground state's order (spins opposed in none of the Co–Co pairs at 3.18 Å, all at 4.05 Å, all at 4.08 Å and none at 5.75 Å)", "energy_meV_per_magnetic_atom": -1.1}, {"order": "parallel spins (0.6 μB on Co)", "energy_meV_per_magnetic_atom": 0}, {"order": "spins opposed in none of the Co–Co pairs at 3.18 Å, all at 4.05 Å, half at 4.08 Å and half at 5.75 Å", "energy_meV_per_magnetic_atom": 3.4}, {"order": "spins opposed in none of the Co–Co pairs at 3.18 Å, none at 4.05 Å, all at 4.08 Å and all at 5.75 Å", "energy_meV_per_magnetic_atom": 3.5}, {"order": "spins opposed in all of the Co–Co pairs at 3.18 Å, all at 4.05 Å, all at 4.08 Å and none at 5.75 Å (0.6 μB on Co)", "energy_meV_per_magnetic_atom": 9.9}]}, "structure": {"cell": {"a": 7.523, "b": 13.421, "c": 5.256}, "sites": [["Mg", "4c", 0.1988, 0.25, 0.1288], ["Mg", "8d", 0.0479, 0.1095, 0.6058], ["Co", "8d", 0.0923, 0.599, 0.9029], ["Ga", "4c", 0.3603, 0.25, 0.6064], ["Ga", "8d", 0.1967, 0.041, 0.1232]], "relaxed_in": "r²SCAN", "starting_structure": "a calculated one from the Alexandria database"}, "ground_state": {"method": "r²SCAN", "program": "dft", "energy_above_hull_meV_per_atom": 63}, "notes_on_the_results": {"notes": ["By their coarse meshes of k-points, the list's energies can be several meV off.", "The magnetic order is undecided, since the lowest states are too close to rank with confidence. One of them has a net moment of 1.0 μB per formula unit, and the values are for another. Spins are parallel out to 3.17 Å, and opposed in all of the Co–Co pairs at 4.05 Å and in all at 4.09 Å.", "This is the lowest state found from 34 collinear starts. The list's distances and energies, per Co, are from rougher runs with fewer k-points, on the structure relaxed from parallel spins. With the two compared states relaxed and with the full k-points, this state lies 0.2 meV per Co below parallel spins. The list leaves out further states, from +4.8 up."]}}